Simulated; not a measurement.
{"formula": "C18H13ClN2O2", "space_group": "P-1", "property": "band gap", "method": {"name": "HSE06, without phonons or spin–orbit coupling, but for the values that name the coupling", "program": "dft", "known_error": ""}, "notes": ["HSE06's band edges were sought on its k-mesh, at points where the ground state's bands lie at or near their edges, and where its own levels pointed to a narrower gap. So a place that symmetry doesn't fix is usually taken from those bands, and is only rough.", "Coordinates of k are in the reciprocal axes of the conventional cell."], "values": {"band_gap_eV": 2.49, "gap_type": "indirect", "valence_top_at": "near k = (−0.36, 0.21, 0.05)", "conduction_bottom_at": "zone-boundary point k = (0, 0.5, 0.5)", "least_direct_gap_eV": 2.58, "least_direct_gap_at": "near k = (−0.16, 0.45, 0.17)", "band_gap_with_spin_orbit_eV": 2.49}, "structure": {"cell": {"a": 8.578, "b": 9.059, "c": 9.286, "alpha": 80.34, "beta": 89.93, "gamma": 76.97}, "sites": [["C", "2i", 0.0202, 0.2317, 0.3468], ["C", "2i", 0.0431, 0.4845, 0.7222], ["C", "2i", 0.048, 0.3659, 0.2652], ["C", "2i", 0.1024, 0.6461, 0.0867], ["C", "2i", 0.1236, 0.227, 0.7706], ["C", "2i", 0.1133, 0.0889, 0.3276], ["C", "2i", 0.1487, 0.0708, 0.8237], ["C", "2i", 0.1695, 0.3595, 0.1611], ["C", "2i", 0.1972, 0.4938, 0.0729], ["C", "2i", 0.2139, 0.2851, 0.6582], ["C", "2i", 0.233, 0.0795, 0.2282], ["C", "2i", 0.264, 0.2136, 0.1433], ["C", "2i", 0.269, 0.9754, 0.7601], ["C", "2i", 0.3139, 0.4829, 0.9693], ["C", "2i", 0.3347, 0.1901, 0.595], ["C", "2i", 0.3603, 0.0337, 0.6489], ["C", "2i", 0.3844, 0.2081, 0.0396], ["C", "2i", 0.4084, 0.3395, 0.9531], ["H", "2i", 0.0739, 0.762, 0.5745], ["H", "2i", 0.0795, 0.0251, 0.9095], ["H", "2i", 0.0917, 0.9839, 0.3904], ["H", "2i", 0.2019, 0.5191, 0.5512], ["H", "2i", 0.2931, 0.8524, 0.7976], ["H", "2i", 0.3036, 0.9674, 0.2146], ["H", "2i", 0.3323, 0.5857, 0.8996], ["H", "2i", 0.4032, 0.2367, 0.5078], ["H", "2i", 0.4064, 0.6553, 0.5945], ["H", "2i", 0.4529, 0.9528, 0.6048], ["H", "2i", 0.4581, 0.0969, 0.0287], ["H", "2i", 0.4486, 0.454, 0.3235], ["H", "2i", 0.4998, 0.3329, 0.872], ["O", "2i", 0.1175, 0.7674, 0.017], ["O", "2i", 0.4711, 0.6391, 0.6845], ["N", "2i", 0.0191, 0.355, 0.8094], ["N", "2i", 0.1593, 0.4437, 0.6313], ["Cl", "2i", 0.2815, 0.6609, 0.3881]], "relaxed_in": "r²SCAN+rVV10", "starting_structure": "a measured one from the Crystallography Open Database"}, "ground_state": {"method": "r²SCAN+rVV10", "program": "dft", "energy_above_hull_meV_per_atom": 179, "band_gap_eV": 1.94, "magnetic_order": "none"}, "notes_on_the_results": {"notes": ["Spin–orbit coupling doesn't change the gap in r²SCAN on this structure, and so is taken not to change HSE06's."]}, "run_times": {"this_property": ["HSE06 single point with band energies (72 atoms, 18 k-points, bands at 9 k-points): 63 s on 32 vCPUs (Intel Xeon).", "r²SCAN single point, 2 runs (72 atoms): 8 s (18 k-points) and 17 s (60 k-points) on 16 vCPUs (AMD EPYC).", "r²SCAN single point with band energies, 3 runs (72 atoms, 18 k-points): from 21 s (bands at 89 k-points) to 68 s (bands at 45 k-points) on 16 vCPUs, summing to 2.0 min.", "r²SCAN+SOC single point with band energies (72 atoms, 18 k-points, with a search for the band edges over many further k-points): 45 s on 16 vCPUs (Intel Xeon).", "Together these used 85 vCPU-minutes.", "Of these, the runs added for a study of the band edges with spin–orbit coupling (methods run: r²SCAN, r²SCAN+SOC) used 51 vCPU-minutes.", "A calculation may also rest on runs that weren't added for it."]}}